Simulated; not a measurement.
{"formula": "CuTe2Br", "space_group": "P2_1/c", "property": "spin–orbit splittings at the band edges", "method": {"name": "r²SCAN with spin–orbit coupling", "program": "dft", "known_error": "In our tests on 11 semiconductors with no atom heavier than tellurium, r²SCAN's split-off energies were typically 5% under the measured ones (in Carrier and Wei, arXiv:cond-mat/0403409), while its gaps are usually too narrow, and its spin splittings have had only one test against measurement (Sakano et al., arXiv:1205.3005)."}, "notes": ["The bands, and so the gap, were made self-consistent with spin–orbit coupling, with no atom moved.", "The crystal has an inversion, which with time reversal keeps every level twofold, so no band's spins are split.", "Coordinates of k are in the reciprocal axes of the conventional cell.", "The remaining notes are on the crystal's structure and ground state.", "r²SCAN+rVV10 puts Cu's and Ag's filled d levels too high, so such a compound's gap is typically 0.6 to 1.1 eV too narrow, and can close."], "values": {"r²SCAN_gap_without_the_coupling_eV": 0.71, "r²SCAN_gap_with_the_coupling_eV": 0.69, "valence_top_at": "near k = (0.08, 0.37, 0.08)", "conduction_bottom_at": "Γ", "valence_spin_splitting_meV": 0, "valence_spin_splitting_coefficient_α_eV_Å": 0, "conduction_spin_splitting_meV": 0, "conduction_spin_splitting_coefficient_α_eV_Å": 0}, "measured": ["Measured: optical gap 1.2 eV (single crystal, 298 K, spectral reflectance)."], "structure": {"cell": {"a": 8.346, "b": 5.024, "c": 12.31, "beta": 116.66}, "sites": [["Cu", "4e", 0.1814, 0.1487, 0.25], ["Te", "4e", 0.2727, 0.0054, 0.6396], ["Te", "4e", 0.418, 0.7009, 0.857], ["Br", "4e", 0.0907, 0.0988, 0.8841]], "relaxed_in": "r²SCAN+rVV10", "starting_structure": "a calculated one from the Materials Project"}, "ground_state": {"method": "r²SCAN+rVV10", "program": "dft", "energy_above_hull_meV_per_atom": 0, "magnetic_order": "none"}, "notes_on_the_results": {"notes": ["Without the coupling, neither edge is a threefold level that lies clear of the other bands, so no split-off energy is given."]}, "run_times": {"this_property": ["r²SCAN single point (16 atoms, 24 k-points): 14 s on 4 vCPUs (AMD EPYC).", "r²SCAN single point (16 atoms, 96 k-points): 18 s on 16 vCPUs (AMD EPYC).", "r²SCAN single point with band energies, 3 runs (16 atoms, 48 k-points): from 21 s (bands at 70 k-points) to 33 s (bands at 117 k-points) on 16 vCPUs (AMD EPYC), summing to 80 s.", "r²SCAN+SOC single point with band energies (16 atoms, 36 k-points, with a search for the band edges over many further k-points): 27 s on 16 vCPUs (AMD EPYC).", "Together these used 34 vCPU-minutes."]}}